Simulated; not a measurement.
{"formula": "C8H3Cl3N2O2", "space_group": "P-1", "property": "band gap", "method": {"name": "HSE06, without phonons or spin–orbit coupling, but for the values that name the coupling", "program": "dft", "known_error": ""}, "notes": ["HSE06's band edges were sought on its k-mesh, at points where the ground state's bands lie at or near their edges, and where its own levels pointed to a narrower gap. So a place that symmetry doesn't fix is usually taken from those bands, and is only rough.", "Coordinates of k are in the reciprocal axes of the conventional cell."], "structure": {"cell": {"a": 6.202, "b": 8.972, "c": 9.235, "alpha": 109.46, "beta": 95.89, "gamma": 103.59}, "sites": [["C", "2i", 0.0096, 0.2017, 0.2432], ["C", "2i", 0.0695, 0.4952, 0.7209], ["C", "2i", 0.0971, 0.4606, 0.2002], ["C", "2i", 0.1387, 0.3083, 0.1821], ["C", "2i", 0.1633, 0.7587, 0.6799], ["C", "2i", 0.1961, 0.6016, 0.6578], ["C", "2i", 0.3074, 0.2625, 0.1002], ["C", "2i", 0.315, 0.8636, 0.6142], ["H", "2i", 0.3346, 0.0852, 0.7834], ["H", "2i", 0.4005, 0.6307, 0.5272], ["H", "2i", 0.4658, 0.094, 0.6261], ["O", "2i", 0.3469, 0.5498, 0.579], ["O", "2i", 0.3978, 0.7941, 0.5005], ["N", "2i", 0.3654, 0.0266, 0.6768], ["N", "2i", 0.4421, 0.2225, 0.0302], ["Cl", "2i", 0.0871, 0.0253, 0.2258], ["Cl", "2i", 0.1277, 0.3122, 0.6952], ["Cl", "2i", 0.2571, 0.5877, 0.1248]], "relaxed_in": "r²SCAN+rVV10", "starting_structure": "a measured one from the Crystallography Open Database"}, "values": {"band_gap_eV": 3.88, "gap_type": "indirect", "valence_top_at": "zone-boundary point k = (0, 0, 0.5)", "conduction_bottom_at": "near k = (0.1, 0.29, 0.31)", "least_direct_gap_eV": 3.92, "least_direct_gap_at": "near k = (0.05, 0.2, 0.3)", "band_gap_with_spin_orbit_eV": 3.88}, "ground_state": {"method": "r²SCAN+rVV10", "program": "dft", "energy_above_hull_meV_per_atom": 217, "band_gap_eV": 3.14, "magnetic_order": "none"}, "notes_on_the_results": {"notes": ["At their nearest, the two edges' k-points lie 0.26 Å⁻¹ apart.", "Spin–orbit coupling doesn't change the gap in r²SCAN on this structure, and so is taken not to change HSE06's."]}, "run_times": {"this_property": ["HSE06 single point with band energies (36 atoms, 12 k-points, bands at 8 k-points): 21 s on 16 vCPUs (AMD EPYC).", "r²SCAN single point, 2 runs (36 atoms): 9 s (36 k-points) and 16 s (96 k-points) on 16 vCPUs (AMD EPYC).", "r²SCAN single point with band energies, 2 runs (36 atoms, 36 k-points): 12 s (bands at 45 k-points) and 24 s (bands at 117 k-points) on 16 vCPUs.", "r²SCAN+SOC single point with band energies (36 atoms, 36 k-points, with a search for the band edges over many further k-points): 35 s on 16 vCPUs (Intel Xeon).", "Together these used 31 vCPU-minutes.", "Of these, the runs added for a study of the band edges with spin–orbit coupling (methods run: r²SCAN, r²SCAN+SOC) used 26 vCPU-minutes.", "A calculation may also rest on runs that weren't added for it."]}}